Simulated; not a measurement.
{"formula": "Ba3ZrTi2O9", "space_group": "P-3m1", "property": "effective masses", "method": {"name": "r²SCAN without spin–orbit coupling or phonons, as the bare bands' conductivity masses, averaged over each edge's carriers at 300 K", "program": "The DFT code and BoltzTraP2 26.3.1", "known_error": "In our tests against HSE06 with spin–orbit coupling, r²SCAN's mean masses were 8% off for the electrons of 12 semiconductors and 13% off for the holes of nine, which were mostly too light."}, "notes": ["A carrier's mass is the harmonic mean over directions.", "The distance to the next band is the least at one k-point, among the states within 0.1 eV of the edge.", "The remaining notes are on the crystal's structure and ground state.", "The gap in r²SCAN is typically 20 to 30% too narrow, by our tests."], "values": {"electron_mass_mₑ": 0.78, "electron_masses_by_direction_mₑ": {"in the ab plane": 0.78, "along c": 0.79}, "electron_density_of_states_mass_mₑ": 2.7, "effective_density_of_conduction_states_at_300_K_per_cm3": 1.1e+20, "conduction_bottom_at": "Γ", "distance_to_the_next_conduction_band_eV": 0.0, "hole_mass_mₑ": 2.0, "hole_masses_by_direction_mₑ": {"in the ab plane": 2.0, "along c": 2.1}, "hole_density_of_states_mass_mₑ": 6.2, "effective_density_of_valence_states_at_300_K_per_cm3": 3.8e+20, "valence_top_at": "A", "distance_to_the_next_valence_band_eV": 0.0}, "structure": {"cell": {"a": 5.742, "c": 7.042}, "sites": [["Ba", "1a", 0, 0, 0], ["Ba", "2d", "1/3", "2/3", 0.3275], ["Zr", "1b", 0, 0, 0.5], ["Ti", "2d", "1/3", "2/3", 0.8375], ["O", "3e", 0.5, 0, 0], ["O", "6i", 0.1719, 0.8281, 0.674]], "relaxed_in": "r²SCAN", "starting_structure": "a calculated one from the Alexandria database"}, "ground_state": {"method": "r²SCAN", "program": "dft", "energy_above_hull_meV_per_atom": 6, "magnetic_order": "none"}, "notes_on_the_results": {"notes": ["Three bands meet at the conduction bottom."]}, "run_times": {"this_property": ["r²SCAN single point with band energies (15 atoms, 4×4×4 k-mesh, bands at 38 k-points): 13 s on 4 vCPUs (AMD EPYC).", "r²SCAN single point with band energies, 5 runs (15 atoms, 4×4×4 k-mesh): from 9 s (bands at 216 k-points) to 17 s (bands at 320 k-points) on 16 vCPUs (AMD EPYC), summing to 61 s.", "BoltzTraP2, band interpolation and Boltzmann transport (15 atoms, 10 bands, 702 irreducible k-points): 22 s on 4 vCPUs (AMD EPYC).", "Together these used 19 vCPU-minutes."]}}